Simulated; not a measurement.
{"formula": "Ba2Y2O5", "space_group": "C2/m", "property": "shifts of the vibrations at Γ with pressure", "method": {"name": "harmonic modes at Γ, from force constants by perturbation theory in r²SCAN, in cells with 2% less and more volume, with the shape and atoms relaxed", "program": "The DFT code, with our own scripts for the modes and their slopes", "known_error": "In our tests on 14 insulators without moments, half of 62 measured slopes, all under 10 cm⁻¹ per GPa, were met within 0.4, and nine in ten within 1.1."}, "notes": ["A Grüneisen parameter is −d ln ν/d ln V, and a slope is that times the frequency over the bulk modulus, both at zero pressure and 0 K.", "In our tests, two codes' Grüneisen parameters differed by up to 0.15 for lines above 170 cm⁻¹, and mostly by up to 0.4 for those from 90 to 150, and none under 90 was compared. For a line near 90 cm⁻¹ that pressure softens fast, they were −5.9 and −4.4.", "Polar modes are taken at their transverse frequencies.", "The cell's angles change too, so the axes' changes needn't add up to the volume's.", "The remaining notes are on the crystal's structure and ground state.", "The gap in r²SCAN is typically 20 to 30% too narrow, by our tests."], "caution": "The crystal's structure or ground state is in some doubt; see the notes after the results.", "structure": {"cell": {"a": 12.346, "b": 4.299, "c": 7.082, "beta": 123.71}, "sites": [["Ba", "4i", 0.3702, 0, 0.0214], ["Y", "4i", 0.1125, 0, 0.4132], ["O", "2a", 0, 0, 0], ["O", "4i", 0.1133, 0, 0.7265], ["O", "4i", 0.3442, 0, 0.6188]], "relaxed_in": "r²SCAN", "starting_structure": "a calculated one from the Alexandria database"}, "values": {"highest_mode_slope_cm-1_per_GPa": 6.1, "highest_mode_gruneisen_parameter": 1.26, "least_gruneisen_parameter_of_modes_from_50_cm-1": 0.45, "modes": [{"frequency_cm-1": 86, "symmetry": "Ag", "allowed_in": "Raman", "gruneisen_parameter": 2.1, "slope_cm-1_per_GPa": 1.7, "kinetic_energy_and_motion": "Ba 91%"}, {"frequency_cm-1": 88, "symmetry": "Bu", "allowed_in": "infrared", "gruneisen_parameter": 3.2, "slope_cm-1_per_GPa": 2.6, "kinetic_energy_and_motion": "Ba 46%, Y 43%"}, {"frequency_cm-1": 101, "symmetry": "Bg", "allowed_in": "Raman", "gruneisen_parameter": 1.2, "slope_cm-1_per_GPa": 1.1, "kinetic_energy_and_motion": "Ba 96%"}, {"frequency_cm-1": 127, "symmetry": "Au", "allowed_in": "infrared", "gruneisen_parameter": 1.8, "slope_cm-1_per_GPa": 2.1, "kinetic_energy_and_motion": "Ba 47%, Y 43%"}, {"frequency_cm-1": 134, "symmetry": "Ag", "allowed_in": "Raman", "gruneisen_parameter": 1.1, "slope_cm-1_per_GPa": 1.3, "kinetic_energy_and_motion": "Ba 68%, Y 29%"}, {"frequency_cm-1": 174, "symmetry": "Bg", "allowed_in": "Raman", "gruneisen_parameter": 0.85, "slope_cm-1_per_GPa": 1.4, "kinetic_energy_and_motion": "Y 90%"}, {"frequency_cm-1": 181, "symmetry": "Bu", "allowed_in": "infrared", "gruneisen_parameter": 1.85, "slope_cm-1_per_GPa": 3.2, "kinetic_energy_and_motion": "Ba 43%, O 37%, Y 20%"}, {"frequency_cm-1": 197, "symmetry": "Ag", "allowed_in": "Raman", "gruneisen_parameter": 2.15, "slope_cm-1_per_GPa": 4.0, "kinetic_energy_and_motion": "Y 71%, Ba 25%"}, {"frequency_cm-1": 202, "symmetry": "Bg", "allowed_in": "Raman", "gruneisen_parameter": 1.68, "slope_cm-1_per_GPa": 3.2, "kinetic_energy_and_motion": "O 90%"}, {"frequency_cm-1": 206, "symmetry": "Bu", "allowed_in": "infrared", "gruneisen_parameter": 5.78, "slope_cm-1_per_GPa": 11.3, "kinetic_energy_and_motion": "O 73%, Y 23%; stretches Y–O"}, {"frequency_cm-1": 213, "symmetry": "Ag", "allowed_in": "Raman", "gruneisen_parameter": 1.54, "slope_cm-1_per_GPa": 3.1, "kinetic_energy_and_motion": "Y 62%, O 22%, Ba 16%"}, {"frequency_cm-1": 246, "symmetry": "Bu", "allowed_in": "infrared", "gruneisen_parameter": 2.45, "slope_cm-1_per_GPa": 5.7, "kinetic_energy_and_motion": "O 71%, Y 27%; stretches Y–O"}, {"frequency_cm-1": 250, "symmetry": "Au", "allowed_in": "infrared", "gruneisen_parameter": 1.19, "slope_cm-1_per_GPa": 2.8, "kinetic_energy_and_motion": "O 96%"}, {"frequency_cm-1": 281, "symmetry": "Bu", "allowed_in": "infrared", "gruneisen_parameter": 1.8, "slope_cm-1_per_GPa": 4.8, "kinetic_energy_and_motion": "O 95%"}, {"frequency_cm-1": 281, "symmetry": "Au", "allowed_in": "infrared", "gruneisen_parameter": 1.03, "slope_cm-1_per_GPa": 2.8, "kinetic_energy_and_motion": "O 89%"}, {"frequency_cm-1": 287, "symmetry": "Ag", "allowed_in": "Raman", "gruneisen_parameter": 0.45, "slope_cm-1_per_GPa": 1.2, "kinetic_energy_and_motion": "O 84%, Y 15%"}, {"frequency_cm-1": 332, "symmetry": "Bu", "allowed_in": "infrared", "gruneisen_parameter": 1.75, "slope_cm-1_per_GPa": 5.5, "kinetic_energy_and_motion": "O 97%; stretches Y–O"}, {"frequency_cm-1": 354, "symmetry": "Ag", "allowed_in": "Raman", "gruneisen_parameter": 1.36, "slope_cm-1_per_GPa": 4.5, "kinetic_energy_and_motion": "O 91%; stretches Y–O"}, {"frequency_cm-1": 358, "symmetry": "Bu", "allowed_in": "infrared", "gruneisen_parameter": 0.45, "slope_cm-1_per_GPa": 1.5, "kinetic_energy_and_motion": "O 88%"}, {"frequency_cm-1": 372, "symmetry": "Ag", "allowed_in": "Raman", "gruneisen_parameter": 1.2, "slope_cm-1_per_GPa": 4.2, "kinetic_energy_and_motion": "O 96%; stretches Y–O"}, {"frequency_cm-1": 397, "symmetry": "Au", "allowed_in": "infrared", "gruneisen_parameter": 1.83, "slope_cm-1_per_GPa": 6.9, "kinetic_energy_and_motion": "O 90%; stretches Y–O"}, {"frequency_cm-1": 464, "symmetry": "Bg", "allowed_in": "Raman", "gruneisen_parameter": 1.48, "slope_cm-1_per_GPa": 6.5, "kinetic_energy_and_motion": "O 97%; stretches Y–O"}, {"frequency_cm-1": 482, "symmetry": "Ag", "allowed_in": "Raman", "gruneisen_parameter": 1.15, "slope_cm-1_per_GPa": 5.2, "kinetic_energy_and_motion": "O 99%; stretches Y–O"}, {"frequency_cm-1": 511, "symmetry": "Bu", "allowed_in": "infrared", "gruneisen_parameter": 1.26, "slope_cm-1_per_GPa": 6.1, "kinetic_energy_and_motion": "O 99%; stretches Y–O"}], "bulk_modulus_GPa": 106, "percent_change_of_axes_for_1_percent_of_volume": {"a": 0.37, "b": 0.14, "c": 0.52}}, "ground_state": {"method": "r²SCAN", "program": "dft", "energy_above_hull_meV_per_atom": 56, "magnetic_order": "none"}, "notes_on_the_results": {"notes": ["A separate calculation of its harmonic spectrum, by frozen waves, found no imaginary mode at its own wavevectors.", "The remaining notes are on the crystal's structure and ground state.", "Another structure of this formula, one built by analogy in space group Pbam, lies 5 meV per atom below the crystal."]}, "run_times": {"this_property": ["r²SCAN relaxation in a fixed cell, 7 runs (9 atoms, 270 k-points): from 6 s (1 step) to 18 s (5 steps) on 16 vCPUs (AMD EPYC), summing to 69 s.", "r²SCAN DFPT Γ-point phonons with their ground state, 3 runs (9 atoms, 72 k-points): 11 to 13 s each on 16 vCPUs (AMD EPYC), summing to 36 s.", "Together these used 28 vCPU-minutes."]}}